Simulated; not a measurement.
{"title": "Ge in place of Ga, by its depth in GaP(110)", "sort": "surface segregation", "process": "epitaxy on GaP from the vapour, or its doping, pretreatment or contamination", "equation": "Ge (deep) + Ga (shallow) → Ge (shallow) + Ga (deep)", "surface": "GaP(110): unreconstructed, and the face of cleavage rather than the usual one of growth. It is clean.", "series": [{"series": "surface segregation, as the dopant changes (its sublattice: cation sites; crystal: GaP; face: (110); cover: none)", "what_changes": "the dopant", "here": "Ge"}, {"series": "surface segregation, as the crystal changes (dopant: Ge; its sublattice: cation sites; face: (110); cover: none)", "what_changes": "the crystal", "here": "GaP"}], "method": {"slab": "The slab has 9 atomic layers, and was built at the bulk's r²SCAN+rVV10 lattice constants. Its lowest layer is held, as is the underside's ending of H. The top's reconstruction and cover were chosen, and weren't tested against others. The dopant was relaxed from the lattice's sites, and from those with four neighbours in the lattice also with one bond stretched. No other form, such as an interstitial, was searched for. For this record DFT relaxed all but the 24 held atoms of the slab's 120 (Ga₅₃GeP₅₄H₁₂), in a periodic cell of 11.53 by 10.87 Å at 90° (1.25 nm²) that is 30 Å high.", "dft": "Plane-wave PAW DFT in our DFT code, with a cutoff of 510 eV (around which the plane waves fade out), a 2×2 mesh of k-points shifted from Γ by 0.5 and 0.5 of a step, Gaussian smearing of 0.02 eV and a dipole correction. Structures were converged on r²SCAN+rVV10's own forces, to 0.03 eV/Å unless a doubt says otherwise, by our optimiser, in which a learned potential only chooses the next point. Each energy is then a single point with a search for lower electronic states, magnetic ones included. The values in HSE06-D3(BJ), rev-vdW-DF2 and RPBE are such single points on r²SCAN+rVV10's structures, and not those methods' own minima or saddles. RPBE has no dispersion term, so can put a state that dispersion binds, as it does a large adsorbed molecule, far too high. The values on a finer k-mesh are single points on the same structures.", "search": "Each slab was relaxed by DFT from the built lattice, with no search for rebuilt forms, so a lower form may exist.", "warnings": "The optimiser's points go through the program's interface for dynamics, which can warn of a trajectory's energy whenever the search jumps to an unrelated structure. A real change of electronic state at a given structure shows against its single point, and is then listed as a doubt."}, "known_errors": ["This sort of step missed our check against measurements. Against 6 measured segregation enthalpies on Si(001) and Ge(001), r²SCAN+rVV10 was off by 0.29 eV on average (53% of their mean size), and too low in 4. On the same structures the error was 0.30 eV (53%) in HSE06-D3(BJ), 0.26 eV (47%) in rev-vdW-DF2, 0.28 eV (51%) in RPBE. Of 9 differences over 0.3 eV between those cases, r²SCAN+rVV10 had the right sign in 8, and was off by 0.39 eV (72%) on average. The references are all one laboratory's, from growth that may not have reached equilibrium, and no compound was checked.", "On our structures, mostly of non-metals, VASP's single points repeated 133 of r²SCAN+rVV10's barriers to 0.008 eV on average (1% of their mean size), and 159 reaction energies to 0.012 eV (1%). A finer k-mesh moved such values by under 0.01 eV on average (under 1%), and by 0.17 eV at most.", "Segregation energies can depend more on the k-mesh than that average, where the dopant gives a carrier. A dopant can also give its carrier to the surface's own states, and its energy then needn't have levelled off by the deep reference's layer.", "Energies are electronic ones, extrapolated to no smearing, with no zero-point, thermal or entropy terms and no spin–orbit coupling. They hold for this slab and coverage, and the slab's size wasn't varied for this case."], "values": [{"quantity": "segregation energy to the top atomic layer", "definition": "The neutral slab's energy with the Ge atom there, less that with it in the sixth atomic layer, so it's negative where the shallower site is favoured. There is one Ge atom to 125 Å² of the face, so neither state is the dilute bulk's.", "eV": {"r²SCAN+rVV10": -1.01, "HSE06-D3(BJ)": -1.12, "rev-vdW-DF2": -0.84, "RPBE": -0.89, "r²SCAN+rVV10 on a finer k-mesh": -0.93}, "agreement": "The slab's 3 methods with dispersion agree on the sign, and span 0.28 eV, or 28% of r²SCAN+rVV10's value. RPBE, without dispersion, has the same sign as r²SCAN+rVV10."}, {"quantity": "segregation energy to the second atomic layer", "definition": "As for the value before, at this site.", "eV": {"r²SCAN+rVV10": -0.41, "HSE06-D3(BJ)": -0.5, "rev-vdW-DF2": -0.34, "RPBE": -0.34, "r²SCAN+rVV10 on a finer k-mesh": -0.35}, "agreement": "The slab's 3 methods with dispersion agree on the sign, and span 0.16 eV, or 39% of r²SCAN+rVV10's value. RPBE, without dispersion, has the same sign as r²SCAN+rVV10."}, {"quantity": "segregation energy to the third atomic layer", "definition": "As for the value before, at this site.", "eV": {"r²SCAN+rVV10": -0.3, "HSE06-D3(BJ)": -0.37, "rev-vdW-DF2": -0.26, "RPBE": -0.28, "r²SCAN+rVV10 on a finer k-mesh": -0.24}, "agreement": "The slab's 3 methods with dispersion agree on the sign, and span 0.11 eV, or 37% of r²SCAN+rVV10's value. RPBE, without dispersion, has the same sign as r²SCAN+rVV10."}, {"quantity": "segregation energy to the fourth atomic layer", "definition": "As for the value before, at this site.", "eV": {"r²SCAN+rVV10": -0.18, "HSE06-D3(BJ)": -0.24, "rev-vdW-DF2": -0.13, "RPBE": -0.14, "r²SCAN+rVV10 on a finer k-mesh": -0.13}, "agreement": "The slab's 3 methods with dispersion agree on the sign, and span 0.11 eV, or 61% of r²SCAN+rVV10's value. RPBE, without dispersion, has the same sign as r²SCAN+rVV10."}], "notes": ["HSE06-D3(BJ)'s values are less sure, since the program warned of the state “Ge in the second atomic layer”, the state “Ge in the third atomic layer”, the state “Ge in the fourth atomic layer” and the state “Ge in the sixth atomic layer” (gap may close)."], "states": {"about": "All of these are r²SCAN+rVV10's, unless a key names another method. An atom's number is its place in the cell, and a bonded neighbour is any atom within about 1.3 times the sum of the covalent radii, which at a saddle can be a mere contact. Atoms' moments are Hirshfeld's. A slab's gap and edges are those of the whole thin slab at its k-points, surface states and underside included, so they aren't the material's own. Those points omit Γ, so they can overstate even the slab's gap, and serve only to compare states. The dipole is the whole cell's, and is positive where its positive end is on top.", "each": [{"state": "Ge in the top atomic layer", "formula": "Ga₅₃GeP₅₄H₁₂", "forms_relaxed_by_dft": 1, "bonded_neighbours_Å": {"Ge5": "P17 2.35, P2 2.35, P3 2.35"}, "bader_charges_e": {"Ge5": 0.56}, "moments_muB": {"cell": 1.0, "Ge5": 0.52}, "gap_eV": {"r²SCAN+rVV10": 1.02, "HSE06-D3(BJ)": 1.4}, "band_edges_from_the_vacuum_eV": {"r²SCAN+rVV10": {"highest_filled": -5.36, "lowest_empty": -4.34}, "HSE06-D3(BJ)": {"highest_filled": -5.52, "lowest_empty": -4.11}}, "dipole_e_Å": -0.28, "positions_Å": "P2 3.89 1.18 22.83; P3 7.65 1.18 22.83; Ge5 5.77 2.56 22.56; P17 5.77 3.99 20.70"}, {"state": "Ge in the second atomic layer", "formula": "Ga₅₃GeP₅₄H₁₂", "forms_relaxed_by_dft": 2, "bonded_neighbours_Å": {"Ge14": "P2 2.32, P23 2.36, P26 2.36, P22 2.36"}, "bader_charges_e": {"Ge14": 0.74}, "moments_muB": {"cell": 1.0}, "gap_eV": {"r²SCAN+rVV10": 0.21, "HSE06-D3(BJ)": 0.35}, "band_edges_from_the_vacuum_eV": {"r²SCAN+rVV10": {"highest_filled": -4.22, "lowest_empty": -4.01}, "HSE06-D3(BJ)": {"highest_filled": -4.14, "lowest_empty": -3.78}}, "dipole_e_Å": -0.3, "positions_Å": "P2 3.85 1.11 22.77; Ge14 3.84 -0.05 20.77; P22 1.92 -1.42 20.70; P23 5.77 -1.42 20.70; P26 3.84 1.28 18.81"}, {"state": "Ge in the third atomic layer", "formula": "Ga₅₃GeP₅₄H₁₂", "forms_relaxed_by_dft": 2, "bonded_neighbours_Å": {"Ge29": "P17 2.34, P27 2.35, P26 2.35, P41 2.37"}, "bader_charges_e": {"Ge29": 0.74}, "moments_muB": {"cell": 1.0, "Ga5": 0.13}, "gap_eV": {"r²SCAN+rVV10": 0.2, "HSE06-D3(BJ)": 0.34}, "band_edges_from_the_vacuum_eV": {"r²SCAN+rVV10": {"highest_filled": -4.31, "lowest_empty": -4.11}, "HSE06-D3(BJ)": {"highest_filled": -4.23, "lowest_empty": -3.88}}, "dipole_e_Å": -0.44, "positions_Å": "P17 5.77 3.97 20.70; P26 3.85 1.27 18.85; P27 7.69 1.27 18.85; Ge29 5.77 2.63 18.78; P41 5.77 4.02 16.86"}, {"state": "Ge in the fourth atomic layer", "formula": "Ga₅₃GeP₅₄H₁₂", "forms_relaxed_by_dft": 2, "bonded_neighbours_Å": {"Ge38": "P26 2.34, P46 2.35, P47 2.35, P50 2.36"}, "bader_charges_e": {"Ge38": 0.76}, "moments_muB": {"cell": 1.0}, "gap_eV": {"r²SCAN+rVV10": 0.15, "HSE06-D3(BJ)": 0.29}, "band_edges_from_the_vacuum_eV": {"r²SCAN+rVV10": {"highest_filled": -4.26, "lowest_empty": -4.11}, "HSE06-D3(BJ)": {"highest_filled": -4.18, "lowest_empty": -3.89}}, "dipole_e_Å": -0.57, "positions_Å": "P26 3.84 1.26 18.83; Ge38 3.84 -0.06 16.90; P46 1.93 -1.42 16.88; P47 5.76 -1.42 16.88; P50 3.84 1.29 14.96"}, {"state": "Ge in the sixth atomic layer", "formula": "Ga₅₃GeP₅₄H₁₂", "forms_relaxed_by_dft": 2, "bonded_neighbours_Å": {"Ge62": "P50 2.37, P70 2.38, P71 2.38, P74 2.39"}, "bader_charges_e": {"Ge62": 0.71}, "moments_muB": {"cell": 1.0}, "gap_eV": {"r²SCAN+rVV10": 0.11, "HSE06-D3(BJ)": 0.12}, "band_edges_from_the_vacuum_eV": {"r²SCAN+rVV10": {"highest_filled": -4.17, "lowest_empty": -4.06}, "HSE06-D3(BJ)": {"highest_filled": -4.02, "lowest_empty": -3.9}}, "dipole_e_Å": -0.6, "positions_Å": "P50 3.84 1.29 14.98; Ge62 3.84 -0.07 13.04; P70 1.91 -1.45 13.06; P71 5.78 -1.45 13.06; P74 3.84 1.31 11.08"}]}, "run_times": ["r²SCAN+rVV10 relaxation in our DFT code, with the learned potential PET-MAD choosing the steps, 9 runs (120 atoms): 395 to 1,716 s each on 16 vCPUs (AMD EPYC, Intel Xeon).", "r²SCAN+rVV10 single point in our DFT code, with a search for lower electronic states, 9 runs (120 atoms): 185 to 485 s each on 16 vCPUs (AMD EPYC, AMD EPYC 9755, Intel Xeon, Intel Xeon Platinum 8488C).", "rev-vdW-DF2 single point in our DFT code, with a search for lower electronic states, 5 runs (120 atoms): 205 to 661 s each on 16 vCPUs (AMD EPYC, Intel Xeon, Intel Xeon 6975P-C).", "RPBE single point in our DFT code, with a search for lower electronic states, 5 runs (120 atoms): 284 to 425 s each on 16 vCPUs (AMD EPYC 9755, Intel Xeon).", "HSE06-D3(BJ) single point in our DFT code, with a search for lower electronic states, 5 runs (120 atoms): 25 to 38 s each on one H100.", "r²SCAN+rVV10 single point in our DFT code, with a search for lower electronic states, 5 runs (120 atoms): 323 to 624 s each on 60 vCPUs (AMD EPYC, Intel Xeon)."]}